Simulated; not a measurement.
{"formula": "CeScO3", "space_group": "Pnma", "property": "refractive index and optical absorption", "method": {"name": "r²SCAN+U by independent particles, moved to HSE06's gap, without excitons, local fields, phonons or spin–orbit coupling", "program": "dft", "known_error": "We have no test on magnets, and in our tests on 54 other crystals with direct gaps over 1.2 eV, it missed the refractive index measured below the gap by 3% on average."}, "notes": ["In a magnet one shift for all transitions is crude, and those within an ion's own shell, which colour many such crystals, are missing. r²SCAN+U misplaces the f levels of Ce, so the transitions from or to them are unreliable.", "Spin–orbit coupling, which is left out, splits a partly filled f shell, and may change the gap and this spectrum markedly.", "The onsets share the error of HSE06's gap. We have no test on such magnets, and in our tests on 44 magnetic insulators of 3d metals HSE06 missed the measured gap by 0.7 eV on average.", "Coordinates of k are in the reciprocal axes of the conventional cell.", "The remaining notes are on the crystal's structure and ground state.", "In our tests on UO₂, CeO₂ and CeF₃, the gap in r²SCAN+U was about 1 to 3 eV too narrow (against the measured gaps in Chen and Kaltsoyannis, J. Phys. Chem. C 126, 11426, 2022; Lukens et al., Chemical Science, 2023; and Itoh et al., Journal of Luminescence, 2009).", "r²SCAN+U can choose the wrong magnetic order, or give one to a crystal that really has none."], "caution": "The crystal's structure or ground state is in some doubt; see the notes after the results.", "structure": {"cell": {"a": 5.808, "b": 8.049, "c": 5.626}, "sites": [["Ce", "4c", 0.0527, 0.25, 0.4877], ["Sc", "4a", 0, 0, 0], ["O", "4c", 0.4623, 0.25, 0.6045], ["O", "8d", 0.201, 0.5546, 0.6999]], "relaxed_in": "r²SCAN+U (U = 1 eV on Ce)", "starting_structure": "a calculated one from the Materials Project"}, "values": {"refractive_index_at_long_wavelengths": 2.04, "electronic_permittivity": 4.15, "refractive_index_at_589_nm": 2.08, "refractive_index_at_589_nm_by_polarisation": {"along a": 2.08, "along b": 2.06, "along c": 2.09}, "birefringence_at_long_wavelengths": 0.03, "birefringence_at_589_nm": 0.029, "abbe_number": 37, "onset_of_direct_absorption_at_1_per_μm_eV": 3.63, "onset_above_band_gap_eV": 0.02, "onset_of_direct_absorption_at_10_per_μm_eV": 6.41, "direct_absorption_at_589_nm_per_μm": 0, "efficiency_of_an_ideal_solar_cell_0.5_μm_thick_by_direct_absorption_percent": 0.6}, "ground_state": {"method": "r²SCAN+U", "program": "dft", "energy_above_hull_meV_per_atom": 0, "magnetic_order": "antiferromagnetic", "kind_of_order_is_decided_in_this_method": false}, "notes_on_the_results": {"notes": ["Every transition is moved up by 1.73 eV, which makes the least direct gap 3.63 eV, as in HSE06. That is also its band gap, to within 0.02 eV.", "The transition across r²SCAN+U's least direct gap, at a point near k = (0.23, 0.46, 0.37), is forbidden or nearly so: its Kane energy 2|p|²/m is under 0.01 eV. No transition at that point up to 3.0 eV higher has a mean Kane energy of 1 eV.", "Up to 11 eV, the mean ε₂, smoothed, has peaks of 0.66 at 4.2 eV and 0.34 at 5.0 eV.", "The remaining notes are on the crystal's structure and ground state.", "Learned potentials relaxed some other structures of this formula and put them higher, and DFT didn't calculate them, so one may still be lower.", "The magnetic order is undecided, since the lowest states are too close to rank with confidence.", "The gap depends on the order: in r²SCAN+U and on the same k-points, another state, with a net moment of 0.5 μB per formula unit, has a gap that is 0.16 eV narrower."]}, "run_times": {"this_property": ["HSE06 single point with band energies (20 atoms, 36 k-points, bands at 7 k-points, spin-polarised): 8.7 min on 16 vCPUs (AMD EPYC).", "r²SCAN+U single point with independent-particle optics, 2 runs (20 atoms, 150 k-points, spin-polarised): 82 s (1 k-point for the optics, 97 empty bands) and 19 min (126 empty bands) on 16 vCPUs (AMD EPYC).", "Together these used 7.7 vCPU-hours."]}}